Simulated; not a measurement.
{"formula": "PbUO4", "space_group": "Pbcm", "property": "electric field gradients and quadrupole couplings", "method": {"name": "r²SCAN", "program": "dft", "known_error": "In our tests on 74 crystals, 83 quadrupole couplings of various elements lay typically 10% from the measured ones, and within 25% four times in five, though small ones can be far off."}, "notes": ["The gradients are for atoms at rest. Vzz is the tensor's principal value of largest size. A coupling is the size of eQVzz/h, for the isotope's tabulated quadrupole moment Q (Stone, IAEA, INDC(NDS)-0833, 2021). A site's number counts its element's sites in the structure's order. The gradients are calculated with harder PAW data than usual, which can change the gradients at elements other than U by about a tenth.", "Spin–orbit coupling is left out, which can move the gradients at and beside Pb and U. In our tests it moved some heavy elements' by next to nothing, and Bi's in Bi₂Se₃ by over half.", "The remaining notes are on the crystal's structure and ground state.", "Where empty 5f levels set the gap, that in r²SCAN can be far narrower than a hybrid functional's, and we haven't tested it against measurement.", "With spin–orbit coupling a gap in r²SCAN is usually too narrow, so it needn't be nearer the real one than the gap without."], "caution": "Some of these results are doubtful; see the notes after them.", "values": {"sites": {"Pb": {"Vzz_1e21_V_per_m2": -14.6, "asymmetry": 0.95}, "U": {"Vzz_1e21_V_per_m2": 45.0, "asymmetry": 0.09, "Vzz_axis": "towards a neighbouring O"}, "O1": {"Vzz_1e21_V_per_m2": -1.35, "asymmetry": 0.58, "isotope": "17O", "quadrupole_coupling_size_MHz": 0.833, "highest_NQR_line_MHz": 0.236}, "O2": {"Vzz_1e21_V_per_m2": -1.09, "asymmetry": 0.42, "isotope": "17O", "quadrupole_coupling_size_MHz": 0.677, "highest_NQR_line_MHz": 0.197}, "O3": {"Vzz_1e21_V_per_m2": 2.82, "asymmetry": 0.11, "isotope": "17O", "quadrupole_coupling_size_MHz": 1.74, "highest_NQR_line_MHz": 0.522}}}, "structure": {"cell": {"a": 5.586, "b": 7.98, "c": 8.248}, "sites": [["Pb", "4d", 0.4947, 0.2049, 0.25], ["U", "4a", 0, 0, 0], ["O", "4c", 0.8425, 0.25, 0], ["O", "4d", 0.1357, 0.0395, 0.25], ["O", "8e", 0.2963, 0.0863, 0.5782]], "relaxed_in": "r²SCAN", "starting_structure": "a calculated one from the Materials Project"}, "ground_state": {"method": "r²SCAN", "program": "dft", "energy_above_hull_meV_per_atom": 0, "magnetic_order": "none"}, "notes_on_the_results": {"notes": ["Among the atoms of U, Vzz lies along 4 different directions.", "Where the asymmetry is near 1, Vzz's sign and axis say little."]}, "run_times": {"this_property": ["r²SCAN single point with electric field gradients (24 atoms, 120 k-points, 800 eV cutoff): 58 s on 16 vCPUs (AMD EPYC)."]}}